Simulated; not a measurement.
{"formula": "SrPd4Au2", "space_group": "I4/mmm", "property": "electric field gradients and quadrupole couplings", "method": {"name": "r²SCAN", "program": "our DFT code", "known_error": "These runs use's own PAW data, which differ from the ground state's."}, "notes": ["The gradients are for atoms at rest. Vzz is the tensor's principal value of largest size. A coupling is the size of eQVzz/h, for the isotope's tabulated quadrupole moment Q (Stone, IAEA, INDC(NDS)-0833, 2021).", "Spin–orbit coupling is left out, which can move the gradients at and beside Au. In our tests it moved some heavy elements' by next to nothing, and Bi's in Bi₂Se₃ by over half."], "caution": "Some of these results are doubtful; see the notes after them.", "values": {"sites": {"Sr": {"Vzz_1e21_V_per_m2": null}, "Pd": {"Vzz_1e21_V_per_m2": 5.84, "asymmetry": 0.74, "isotope": "105Pd", "quadrupole_coupling_size_MHz": 93.2, "highest_NQR_line_MHz": 25.7}, "Au": {"Vzz_1e21_V_per_m2": -7.55, "asymmetry": 0.0, "Vzz_axis": "along c (towards a neighbouring Au)", "isotope": "197Au", "quadrupole_coupling_size_MHz": 99.8, "highest_NQR_line_MHz": 49.9}}}, "structure": {"cell": {"a": 6.884, "c": 5.414}, "sites": [["Sr", "2a", 0, 0, 0], ["Pd", "8h", 0.3018, 0.3018, 0], ["Au", "4d", 0, 0.5, 0.25]], "relaxed_in": "r²SCAN", "starting_structure": "a calculated one from the Alexandria database"}, "ground_state": {"method": "r²SCAN", "program": "our DFT code", "energy_above_hull_meV_per_atom": 77, "magnetic_order": "none"}, "notes_on_the_results": {"notes": ["In 10²¹ V/m², Vzz comes out as +0.27 (asymmetry 0.00) at Sr. That isn't given as a value, since it changes much with the k-points.", "By Löwdin's projections in our DFT code, Au's d orbitals hold 9.69 electrons, and dxy + dx²−y² − (dxz + dyz)/2 − dz² is +0.03, with z along the axis of Vzz. These counts move charge from anions to cations, so they compare only between sites with like neighbours, and to about 0.03 electron. A positive imbalance makes Vzz more positive, but uneven p orbitals, which aren't counted, often outweigh it.", "The gradient at Pd is what is left of large parts that cancel. In our repeats of gradients over 0.3 × 10²¹ V/m² that passed our other checks, our DFT code's and VASP's sizes differed by over a quarter at 3 of 36 sites of Pd.", "The gradient at Au is less sure than the known error says. Those of linear gold(I) were 11 to 38% too small, and those of square-planar gold(III) up to 1.9 mm/s off, most of all where the measured one is near zero.", "At Pd, a coarser mesh of k-points may change the gradient by up to a quarter, or by 0.04 × 10²¹ V/m² where it is small."]}, "run_times": {"this_property": ["Our DFT code, r²SCAN single point with electric field gradients (7 atoms, 15×15×15 k-mesh): 58 s on 4 vCPUs (Intel Xeon).", "Our DFT code, r²SCAN single point with electric field gradients on a coarser k-mesh as a check (7 atoms, 1,536 k-points): 49 s on 4 vCPUs (Intel Xeon).", "Our DFT code, r²SCAN single point (7 atoms, 9×9×9 k-mesh): 27 s on 4 vCPUs (Intel Xeon).", "Together these used 8.9 vCPU-minutes."]}}